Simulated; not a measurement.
{"formula": "NaAg2InCl6", "space_group": "R3", "property": "effective masses", "method": {"name": "r²SCAN+rVV10 without spin–orbit coupling or phonons, as the bare bands' conductivity masses, averaged over each edge's carriers at 300 K", "program": "The DFT code and BoltzTraP2 26.3.1", "known_error": "We have no test on bands as narrow as its holes', whose masses depend strongly on the functional, and whose real carriers often hop as small polarons, while in our tests the electrons' masses of 12 semiconductors were 8% off HSE06's."}, "notes": ["A carrier's mass is the harmonic mean over directions.", "The distance to the next band is the least at one k-point, among the states within 0.1 eV of the edge.", "Spin–orbit coupling on its heavy atoms can change the masses markedly.", "Spin–orbit coupling splits a degenerate valence top, and can make the holes' density-of-states mass lighter.", "The remaining notes are on the crystal's structure and ground state.", "r²SCAN+rVV10 puts Cu's and Ag's filled d levels too high, so such a compound's gap is typically 1 to 2 eV too narrow, and can close."], "structure": {"cell": {"a": 6.771, "c": 17.877}, "sites": [["Na", "3a", 0, 0, 0], ["Ag", "3a", 0, 0, 0.2018], ["Ag", "3a", 0, 0, 0.7145], ["In", "3a", 0, 0, 0.5075], ["Cl", "9b", 0.0059, 0.7057, 0.5935], ["Cl", "9b", 0.0359, 0.3412, 0.097]], "relaxed_in": "r²SCAN+rVV10", "starting_structure": "a calculated one from the Alexandria database"}, "values": {"electron_mass_mₑ": 0.43, "electron_masses_by_direction_mₑ": {"in the ab plane": 0.42, "along c": 0.45}, "electron_density_of_states_mass_mₑ": 0.42, "effective_density_of_conduction_states_at_300_K_per_cm3": 6.7e+18, "conduction_bottom_at": "Γ", "distance_to_the_next_conduction_band_eV": 1.76, "hole_mass_mₑ": 4.2, "hole_masses_by_direction_mₑ": {"in the ab plane": 4.5, "along c": 3.9}, "hole_density_of_states_mass_mₑ": 8.8, "effective_density_of_valence_states_at_300_K_per_cm3": 6.5e+20, "valence_top_at": "Γ", "distance_to_the_next_valence_band_eV": 0.0}, "ground_state": {"method": "r²SCAN+rVV10", "program": "dft", "energy_above_hull_meV_per_atom": 12, "magnetic_order": "none"}, "notes_on_the_results": {"notes": ["Two bands meet at the valence top, to within 5 meV."]}, "run_times": {"this_property": ["r²SCAN+rVV10 single point with band energies, 3 runs (10 atoms, 50 k-points): from 15 s (bands at 40 k-points) to 16 s (bands at 19 k-points) on 4 vCPUs (Intel Xeon), summing to 46 s.", "r²SCAN+rVV10 single point with band energies, 4 runs (10 atoms, 50 k-points): from 8 s (bands at 121 k-points) to 19 s (bands at 275 k-points) on 16 vCPUs, summing to 55 s.", "BoltzTraP2, band interpolation and Boltzmann transport (10 atoms, 4 bands, 431 irreducible k-points): 15 s on 4 vCPUs (Intel Xeon).", "Together these used 19 vCPU-minutes."]}}